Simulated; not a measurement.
{"material": "Ag/Fe", "family": "boundaries between two metals", "design": {"metal": "Ag", "partner": "Fe"}, "subject": "The boundary between the closest-packed planes of two metals", "method": "The DFT code: r²SCAN with PAW at 420 eV and Gaussian smearing of 0.2 eV, extrapolated to none, with Fe, Co and Ni ferromagnetic. A periodic stack has five closest-packed layers of each metal, in the smallest cell of any rotation that matches within 3%, or else 5%. The learned potential PET-OMat picks the best of 16 translations and sets the stack's period, and DFT then relaxes the atoms. Co is fcc. The clean faces are slabs of eight layers.", "check_against_measurements": {"summary": "Seven pairs were compared with values from hot multilayers and particles: Ag/Ni (0.76 J/m² for epitaxial layers, Josell 1993, or 0.44, Lewis 2000, while ours is turned by 30°), Ag/Co and Ag/Fe (An 2002 and 2003), Al/Pb (Shi 2002), Cu/Co (Watanabe 2008), Cu/Fe (0.52 to 3.3, Monzen 2002 and others) and Cu/Mo (only the geometric mean of an estimate of 0.5 to 2.0, Yeom 2024). The change between two pairs was 0.19 J/m² off, against 0.51 for predicting no change, but for the two pairs that were measured lowest, ours were 4.0 and 2.1 times the values for the same planes. No pair with Au or an hcp metal was checked, and nor was the work of separation.", "properties": {"energy of the boundary between the two metals": {"bar": "missed, with an error of 0.58 in the logarithm of the ratio between two pairs, against a bar of 0.45 and 1.07 for predicting no change, though it met an easier bar of 0.30 J/m² in their difference", "least_change_taken_as_resolved": "0.3 J/m²"}}}, "limits": "The boundary is abrupt, clean and at 0 K, and whether the two metals would mix or react there isn't tested. Its rotation is the one that gives a small cell, which needn't be the lowest in energy, and a real film may choose another. The result is the mean of the stack's two boundaries.", "values": [{"property": "energy of the boundary between the two metals", "value": 0.935, "unit": "J/m²"}, {"property": "work of separation", "value": 2.5, "unit": "J/m²"}], "report": "Ag is fcc, with neighbours 2.903 Å apart in its (111) plane, whose clean face costs 0.91 J/m².\nFe is bcc, with neighbours 2.482 Å apart in its (110) plane, whose clean face costs 2.53 J/m². In the joint it has 2.84 µB an atom.\nThe joint's cell sets 8 Ag against 10 Fe in each of five layers. To fit, their closest-packed rows are turned 6° apart, and they share a mismatch of 1.3%. The learned potential PET-OMat found and first relaxed its structure, and r²SCAN in the DFT code relaxed its atoms further if its forces asked for that. The stack's period is the potential's, and DFT's stress corrects the energy for it.\nAt 0 K the boundary costs 0.93 J/m² over the equally strained crystals. Parting it into the two unstrained, clean faces takes 2.50 J/m².", "cells": [{"cell": "periodic stack of the two metals", "dft_version": "0.2.0", "k_mesh": [13, 2, 2], "energy_eV": -528445.1213865423, "stress_GPa": [[1.2569, -0.003, 0.0067], [-0.003, 0.228, 0.0473], [0.0067, 0.0473, 0.8373]], "total_site_moment_bohr_magnetons": 141.89, "start_made_by": "relaxation in the learned potential PET-OMat", "start_angstrom": {"symbols": ["Ag", "Ag", "Ag", "Ag", "Ag", "Ag", "Ag", "Ag", "Ag", "Ag", "Ag", "Ag", "Ag", "Ag", "Ag", "Ag", "Ag", "Ag", "Ag", "Ag", "Ag", "Ag", "Ag", "Ag", "Ag", "Ag", "Ag", "Ag", "Ag", "Ag", "Ag", "Ag", "Ag", "Ag", "Ag", "Ag", "Ag", "Ag", "Ag", "Ag", "Fe", "Fe", "Fe", "Fe", "Fe", "Fe", "Fe", "Fe", "Fe", "Fe", "Fe", "Fe", "Fe", "Fe", "Fe", "Fe", "Fe", "Fe", "Fe", "Fe", "Fe", "Fe", "Fe", "Fe", "Fe", "Fe", "Fe", "Fe", "Fe", "Fe", "Fe", "Fe", "Fe", "Fe", "Fe", "Fe", "Fe", "Fe", "Fe", "Fe", "Fe", "Fe", "Fe", "Fe", "Fe", "Fe", "Fe", "Fe", "Fe", "Fe"], "cell": [[2.884216, 0.0, 0.0], [0.0, 20.187152, 0.0], [0.004181, 4.000821, 22.338548]], "positions": [[1.835547, 18.009803, -0.077868], [1.622632, 16.417936, 2.380489], [1.429634, 14.753593, 4.784676], [1.582253, 18.152317, 7.228817], [1.184206, 16.480481, 9.618737], [0.388007, 15.526692, -0.076057], [0.060528, 13.903192, 2.371518], [-0.144826, 12.224164, 4.759054], [-0.084688, 15.604523, 7.197305], [-0.41373, 13.978416, 9.642591], [1.683339, 13.02681, -0.051767], [1.272144, 11.354258, 2.335983], [1.256443, 9.706926, 4.783227], [1.235606, 13.088883, 7.186856], [1.021186, 11.494454, 9.64468], [-0.297496, 10.405318, -0.065899], [-0.233349, 8.829008, 2.376372], [-0.14297, 7.188905, 4.807325], [-0.232848, 10.584019, 7.190052], [-0.288206, 9.00052, 9.629921], [1.018748, 7.913677, -0.07904], [1.236563, 6.323937, 2.379799], [1.428783, 4.660108, 4.784103], [1.276086, 8.058615, 7.227613], [1.669451, 6.387045, 9.617528], [-0.414654, 5.430419, -0.076934], [-0.084855, 3.808771, 2.370925], [0.117357, 2.130959, 4.760377], [0.057005, 5.511199, 7.19664], [0.384509, 3.885179, 9.642169], [1.184107, 2.928668, -0.050279], [1.582465, 1.260503, 2.3391], [1.601944, -0.386927, 4.784609], [1.621142, 2.995645, 7.187094], [1.833898, 1.401284, 9.645179], [0.262009, 0.314695, -0.063791], [0.206776, -1.264492, 2.377266], [0.118175, -2.904724, 4.808221], [0.206592, 0.49067, 7.191067], [0.259461, -1.092459, 9.630439], [2.255637, 35.909232, 11.963451], [2.247787, 33.906446, 13.96053], [2.179404, 35.926088, 15.954504], [2.232643, 33.903768, 17.956232], [2.166491, 35.926457, 19.920942], [0.865169, 33.898163, 11.974766], [0.817058, 31.890772, 13.957976], [0.784382, 33.906932, 15.958538], [0.816972, 31.887221, 17.947644], [0.838272, 33.889919, 19.94597], [2.31471, 31.89961, 11.973818], [2.232792, 29.874098, 13.949217], [2.243939, 31.889126, 15.953349], [2.248059, 29.871843, 17.94519], [2.315835, 31.880253, 19.933948], [0.838127, 29.889233, 11.960432], [0.726967, 27.851618, 13.955873], [0.784552, 29.871419, 15.94817], [0.760503, 27.855516, 17.953038], [0.867239, 29.881901, 19.932746], [2.165354, 27.852083, 11.984546], [2.097177, 25.829101, 13.953137], [2.179511, 27.852629, 15.952672], [2.131177, 25.83311, 17.949964], [2.258196, 27.870615, 19.944433], [0.598391, 25.815141, 11.96292], [0.609485, 23.812855, 13.960914], [0.67799, 25.832558, 15.954575], [0.625864, 23.810786, 17.957074], [0.69194, 25.833837, 19.921992], [1.988996, 23.804391, 11.974516], [2.040439, 21.797493, 13.958893], [2.073189, 23.813705, 15.959197], [2.041651, 21.794021, 17.948904], [2.020029, 23.79663, 19.947253], [0.539819, 21.806143, 11.974393], [0.624629, 19.781044, 13.950243], [0.613857, 21.79598, 15.954515], [0.610779, 19.778331, 17.946664], [0.542982, 21.786543, 19.935447], [2.016655, 19.796282, 11.961028], [2.130067, 17.758683, 13.956655], [2.073258, 19.778208, 15.949468], [2.098341, 17.761704, 17.954272], [1.992538, 19.787654, 19.934325], [0.688372, 17.759272, 11.985382], [0.759866, 15.735923, 13.953227], [0.678072, 17.759286, 15.953613], [0.727391, 15.739023, 17.94961], [0.601549, 17.775847, 19.946323]]}, "relaxed_by_dft_angstrom": {"symbols": ["Ag", "Ag", "Ag", "Ag", "Ag", "Ag", "Ag", "Ag", "Ag", "Ag", "Ag", "Ag", "Ag", "Ag", "Ag", "Ag", "Ag", "Ag", "Ag", "Ag", "Ag", "Ag", "Ag", "Ag", "Ag", "Ag", "Ag", "Ag", "Ag", "Ag", "Ag", "Ag", "Ag", "Ag", "Ag", "Ag", "Ag", "Ag", "Ag", "Ag", "Fe", "Fe", "Fe", "Fe", "Fe", "Fe", "Fe", "Fe", "Fe", "Fe", "Fe", "Fe", "Fe", "Fe", "Fe", "Fe", "Fe", "Fe", "Fe", "Fe", "Fe", "Fe", "Fe", "Fe", "Fe", "Fe", "Fe", "Fe", "Fe", "Fe", "Fe", "Fe", "Fe", "Fe", "Fe", "Fe", "Fe", "Fe", "Fe", "Fe", "Fe", "Fe", "Fe", "Fe", "Fe", "Fe", "Fe", "Fe", "Fe", "Fe"], "cell": [[2.884216, 0.0, 0.0], [0.0, 20.187152, 0.0], [0.004181, 4.000821, 22.338548]], "positions": [[1.829719, 18.015678, -0.010078], [1.625838, 16.414883, 2.411242], [1.427452, 14.750478, 4.783965], [1.589594, 18.150991, 7.200429], [1.177963, 16.468524, 9.552619], [0.37885, 15.533806, -0.008647], [0.061428, 13.900108, 2.402389], [-0.15316, 12.220034, 4.758558], [-0.090739, 15.600848, 7.165542], [-0.408161, 13.96715, 9.576578], [1.676942, 13.032432, 0.015312], [1.265311, 11.349965, 2.367502], [1.245947, 9.70371, 4.783145], [1.229067, 13.086073, 7.156689], [1.025186, 11.485278, 9.578008], [-0.304804, 10.411234, 0.000893], [-0.24047, 8.825039, 2.405552], [-0.152676, 7.187238, 4.808128], [-0.240321, 10.582225, 7.160946], [-0.302286, 8.995517, 9.565639], [1.023473, 7.921188, -0.011434], [1.229645, 6.321026, 2.410337], [1.427452, 4.656902, 4.783965], [1.266031, 8.057517, 7.198749], [1.674587, 6.376314, 9.552012], [-0.408568, 5.43914, -0.009241], [-0.089643, 3.806065, 2.402476], [0.123365, 2.126566, 4.759803], [0.060332, 5.507739, 7.165455], [0.379257, 3.874663, 9.577172], [1.180317, 2.93749, 0.015919], [1.588874, 1.256287, 2.369181], [1.608958, -0.389906, 4.784785], [1.625259, 2.992778, 7.157594], [1.831432, 1.392615, 9.579365], [0.272975, 0.318286, 0.002292], [0.211009, -1.268421, 2.406985], [0.123848, -2.90623, 4.809372], [0.211159, 0.488765, 7.162379], [0.275493, -1.09743, 9.567038], [2.251556, 35.920956, 11.890515], [2.240244, 33.910821, 13.924608], [2.175063, 35.927472, 15.951933], [2.223226, 33.908253, 17.98678], [2.164659, 35.928309, 19.987514], [0.863087, 33.906093, 11.903243], [0.808115, 31.891579, 13.922509], [0.773238, 33.908392, 15.95495], [0.808779, 31.890841, 17.982492], [0.830912, 33.898819, 20.018602], [2.31178, 31.900576, 11.900443], [2.222629, 29.87405, 13.918411], [2.231067, 31.891209, 15.952487], [2.240928, 29.871756, 17.980692], [2.313233, 31.881877, 20.004509], [0.829706, 29.883427, 11.886556], [0.724814, 27.854979, 13.932415], [0.773228, 29.874063, 15.950236], [0.754447, 27.853352, 17.98435], [0.86464, 29.87665, 20.002231], [2.163733, 27.853632, 11.918002], [2.104638, 25.835577, 13.922129], [2.175071, 27.855011, 15.954027], [2.134272, 25.83395, 17.974064], [2.252891, 27.862199, 20.01531], [0.606195, 25.82673, 11.891169], [0.618158, 23.817172, 13.925787], [0.684015, 25.833918, 15.952452], [0.636456, 23.814879, 17.988068], [0.695352, 25.835297, 19.988477], [1.994446, 23.812279, 11.904248], [2.050306, 21.798088, 13.923987], [2.085858, 23.814866, 15.956243], [2.050971, 21.79735, 17.98397], [2.02938, 23.805502, 20.019923], [0.545853, 21.807052, 11.901969], [0.63586, 19.780676, 13.919698], [0.628018, 21.79772, 15.953992], [0.618842, 19.778108, 17.981871], [0.547306, 21.788353, 20.006035], [2.028174, 19.79011, 11.887876], [2.133766, 17.761627, 13.933142], [2.085848, 19.780537, 15.951529], [2.105246, 17.759599, 17.984903], [1.995998, 19.782835, 20.003236], [0.694426, 17.76062, 11.918965], [0.753839, 15.742177, 13.921576], [0.684023, 17.761457, 15.954545], [0.72532, 15.74015, 17.973337], [0.607529, 17.767972, 20.015964]]}}], "run_times": ["r²SCAN equation of state in the DFT code, 2 runs (1 atoms): 14 to 22 s each on 16 vCPUs (AMD EPYC, Intel Xeon).", "search for the joint's structure with the learned potential PET-OMat (90 atoms): 55 s on 16 vCPUs (AMD EPYC).", "r²SCAN relaxation (90 atoms): 697 s on 60 vCPUs (AMD EPYC).", "r²SCAN energy of the strained crystal, 4 runs (1 atoms): 31 to 67 s each on 16 vCPUs (AMD EPYC, Intel Xeon).", "r²SCAN relaxation, 2 runs (8 atoms): 14 to 71 s each on 16 vCPUs (AMD EPYC, Intel Xeon)."]}